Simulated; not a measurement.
{"formula": "Li2NiW2O8", "space_group": "P-1", "property": "refractive index and optical absorption", "method": {"name": "r²SCAN+U by independent particles, moved to HSE06's gap, without excitons, local fields, phonons or spin–orbit coupling", "program": "dft", "known_error": "We have no test on magnets, and in our tests on 54 other crystals with direct gaps over 1.2 eV, it missed the refractive index measured below the gap by 3% on average."}, "notes": ["In a magnet one shift for all transitions is crude, and those within an ion's own shell, which colour many such crystals, are missing. If p, d or f levels of W form a band edge, spin–orbit coupling mixes them, which can brighten a weak or forbidden transition, though not one that parity forbids, and can shrink the spread between polarisations.", "The onsets share the error of HSE06's gap. In our tests on 44 magnetic insulators of 3d metals, HSE06 missed the measured gap, mostly an edge of absorption, by 0.7 eV on average, and was usually too wide.", "The remaining notes are on the crystal's structure and ground state.", "In our tests on oxides of divalent Mn or Ni, the gap in r²SCAN with a U was mostly too narrow, by up to 1.8 eV.", "r²SCAN+U can choose the wrong magnetic order, or give one to a crystal that really has none."], "structure": {"cell": {"a": 4.904, "b": 5.595, "c": 5.825, "alpha": 108.88, "beta": 91.48, "gamma": 115.45}, "sites": [["Li", "2i", 0.4684, 0.9315, 0.2549], ["Ni", "1a", 0, 0, 0], ["W", "2i", 0.2372, 0.4661, 0.6679], ["O", "2i", 0.012, 0.7526, 0.1883], ["O", "2i", 0.0484, 0.7211, 0.6683], ["O", "2i", 0.457, 0.2752, 0.5425], ["O", "2i", 0.466, 0.241, 0.0769]], "relaxed_in": "r²SCAN+U (U = 2.4 eV on Ni and 3 eV on W)", "starting_structure": "a measured one from the Crystallography Open Database"}, "values": {"refractive_index_at_long_wavelengths": 2.13, "electronic_permittivity": 4.55, "refractive_index_at_589_nm": 2.19, "refractive_index_at_589_nm_by_polarisation": {"at 33° from c": 2.12, "at 30° from a": 2.2, "at 57° from b": 2.26}, "birefringence_at_long_wavelengths": 0.122, "birefringence_at_589_nm": 0.138, "abbe_number": 27, "onset_of_direct_absorption_at_1_per_μm_eV": 4.72, "onset_above_band_gap_eV": 0.07, "onset_of_direct_absorption_at_10_per_μm_eV": 5.05, "direct_absorption_at_589_nm_per_μm": 0, "efficiency_of_an_ideal_solar_cell_0.5_μm_thick_by_direct_absorption_percent": 0.0}, "ground_state": {"method": "r²SCAN+U", "program": "dft", "energy_above_hull_meV_per_atom": 0, "magnetic_order": "antiferromagnetic"}, "notes_on_the_results": {"notes": ["Every transition is moved up by 0.94 eV, which makes the least direct gap 4.69 eV, as in HSE06. The band gap in HSE06 is 4.65 eV, and without phonons nothing is absorbed between the two.", "The transition across r²SCAN+U's least direct gap is weak: its Kane energy 2|p|²/m is 0.09 eV, as a mean over polarisations. The first transition at that point whose mean Kane energy is 1 eV or more lies 1.58 eV higher.", "Some polarisation reaches 1 per μm at 4.70 eV, and at 4.83 eV all of them do, a spread of 0.13 eV. The first polarisation lies at 24° from a and the last at 41° from b, 88° apart.", "Up to 12 eV, the mean ε₂, smoothed, has peaks of 7.1 at 6.4 eV and 5.0 at 10.6 eV."]}, "run_times": {"this_property": ["HSE06 single point with band energies (26 atoms, 24 k-points, bands at 7 k-points, spin-polarised): 67 s on 16 vCPUs (Intel Xeon).", "r²SCAN+U single point with independent-particle optics, 2 runs (26 atoms, 168 k-points, spin-polarised): 1.8 min (1 k-point for the optics, 71 empty bands) and 33 min (95 empty bands) on 16 vCPUs (AMD EPYC).", "Together these used 9.6 vCPU-hours."]}}